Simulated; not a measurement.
{"material": "amorphous B₀.₆Nb₀.₄O₁.₉ on 4H-SiC", "family": "amorphous insulators on GaN and silicon carbide", "design": {"channel": "4H-SiC", "host": "B", "guest": "Nb", "share": 0.4, "nitrogen": 0}, "what": "one periodic stack of amorphous B₀.₆Nb₀.₄O₁.₉ and 4H-SiC(0001), with two interfaces", "formula": "Nb15B23C120H24O84Si120", "method": "Quenched from the melt with the learned potential PET-MAD, and partly relaxed in r²SCAN with the channel's inner planes held. The barriers use this stack's line-up, HSE06 edges for the channel, and dielectric-dependent PBE0 edges for the vibrating glass. The channel is two mirrored halves, whose backs are capped with hydrogen and face each other across a gap.", "check_against_measurements": {"summary": "Barriers for holes were compared with 18 photoemission values from three groups, mostly of simple oxides on GaN. A change of insulator within one group's values was 0.63 eV off, against 1.03 eV for predicting no change, but among the metal oxides alone it was hardly better than predicting no change. Barriers for electrons failed the same check (1.6 eV off, no better than no change), and oxynitrides, the interface's own dipole and the other properties are unchecked.", "properties": {"barrier for holes": {"bar": "missed, with an error in a change of 0.63 eV, where 0.5 was allowed and predicting no change gives 1.03", "least_change_taken_as_resolved": "0.65 eV"}}, "failed": {"barrier for electrons": "an error in a change of 1.63 eV, against a bar of 0.50 and 1.60 for predicting no change"}}, "known_limit": "Against 12 measured cases on GaN and SiC, ten of this method's conduction edges were within about 0.8 eV, as often high as low. MgO's was about 3 eV too low, and that of an oxide of Al and Ti 1.5 eV too high. So a change in the barrier for electrons between insulators was no better than predicting none.", "caveats": ["By our own rule, a cell is partly crystallised if its cations' strongest Bragg peak is over half a perfect crystal's. Glassy ones have 0.15 to 0.4 of it, and some lie between.", "The hybrid's gaps of these glasses can miss those of real films by about 2 eV either way. Silica's is 9.9 eV against a measured 8.9 (Afanas'ev and Stesmans, 2000), and MgO's barriers on GaN are 2.3 eV for holes and 0.1 for electrons, against a measured 1.2 and 2.8 (Supardan and colleagues, 2019)."], "quench_ps": 13.8, "partly_crystallised": false, "strongest_bragg_peak_of_the_cations": 0.172, "barriers_ev": {"electrons": 0.478, "holes": 2.635}, "r2scan_gap_at_one_k_point_ev": 2.066, "largest_force_left_ev_angstrom": 0.089, "structure_from_learned_potential": {"lattice_angstrom": [[9.228, 5.328, 0.0], [-9.228, 5.328, 0.0], [0.0, 0.0, 47.865]], "sites_fractional": [["Si", 0.9971, 0.499, 0.5721], ["Si", 0.1649, 0.8362, 0.573], ["Si", 0.9973, 0.9977, 0.5734], ["Si", 0.1676, 0.3369, 0.5725], ["Si", 0.3314, 0.6652, 0.5725], ["Si", 0.3358, 0.1704, 0.5714], ["Si", 0.4999, 0.5023, 0.5712], ["Si", 0.6687, 0.8363, 0.5725], ["Si", 0.4989, 0.9987, 0.5725], ["Si", 0.6595, 0.3306, 0.5712], ["Si", 0.8309, 0.6637, 0.572], ["Si", 0.8326, 0.1648, 0.5722], ["C", 0.165, 0.6684, 0.5601], ["C", 0.3328, 0.0006, 0.5595], ["C", 0.1657, 0.1669, 0.5607], ["C", 0.3326, 0.5008, 0.5587], ["C", 0.499, 0.8325, 0.5599], ["C", 0.4982, 0.3355, 0.5578], ["C", 0.667, 0.6688, 0.5593], ["C", 0.8344, 0.0004, 0.5589], ["C", 0.6653, 0.1658, 0.5595], ["C", 0.8293, 0.4965, 0.5593], ["C", 0.9979, 0.8322, 0.5596], ["C", 0.9993, 0.3333, 0.5596], ["Si", 0.1664, 0.6672, 0.5203], ["Si", 0.3332, 0.9998, 0.52], ["Si", 0.1662, 0.1666, 0.5204], ["Si", 0.3331, 0.5001, 0.5196], ["Si", 0.4998, 0.8331, 0.5202], ["Si", 0.4996, 0.3337, 0.5192], ["Si", 0.6669, 0.6674, 0.5199], ["Si", 0.8337, 0.9999, 0.5199], ["Si", 0.6664, 0.1663, 0.5199], ["Si", 0.8326, 0.4992, 0.5198], ["Si", 0.9995, 0.8332, 0.5201], ["Si", 0.9999, 0.3332, 0.52], ["C", 0.1667, 0.5, 0.5069], ["C", 0.3333, 0.8333, 0.5069], ["C", 0.1667, 1.0, 0.5069], ["C", 0.3333, 0.3333, 0.5069], ["C", 0.5, 0.6667, 0.5069], ["C", 0.5, 0.1667, 0.5069], ["C", 0.6667, 0.5, 0.5069], ["C", 0.8333, 0.8333, 0.5069], ["C", 0.6667, 1.0, 0.5069], ["C", 0.8333, 0.3333, 0.5069], ["C", 0.0, 0.6667, 0.5069], ["C", 0.0, 0.1667, 0.5069], ["Si", 0.1667, 0.5, 0.4673], ["Si", 0.3333, 0.8333, 0.4673], ["Si", 0.1667, 1.0, 0.4673], ["Si", 0.3333, 0.3333, 0.4673], ["Si", 0.5, 0.6667, 0.4673], ["Si", 0.5, 0.1667, 0.4673], ["Si", 0.6667, 0.5, 0.4673], ["Si", 0.8333, 0.8333, 0.4673], ["Si", 0.6667, 1.0, 0.4673], ["Si", 0.8333, 0.3333, 0.4673], ["Si", 0.0, 0.6667, 0.4673], ["Si", 0.0, 0.1667, 0.4673], ["C", 0.1667, 0.6667, 0.4541], ["C", 0.3333, 0.0, 0.4541], ["C", 0.1667, 0.1667, 0.4541], ["C", 0.3333, 0.5, 0.4541], ["C", 0.5, 0.8333, 0.4541], ["C", 0.5, 0.3333, 0.4541], ["C", 0.6667, 0.6667, 0.4541], ["C", 0.8333, 0.0, 0.4541], ["C", 0.6667, 0.1667, 0.4541], ["C", 0.8333, 0.5, 0.4541], ["C", 0.0, 0.8333, 0.4541], ["C", 0.0, 0.3333, 0.4541], ["Si", 0.1667, 0.6667, 0.4147], ["Si", 0.3333, 0.0, 0.4147], ["Si", 0.1667, 0.1667, 0.4147], ["Si", 0.3333, 0.5, 0.4147], ["Si", 0.5, 0.8333, 0.4147], ["Si", 0.5, 0.3333, 0.4147], ["Si", 0.6667, 0.6667, 0.4147], ["Si", 0.8333, 0.0, 0.4147], ["Si", 0.6667, 0.1667, 0.4147], ["Si", 0.8333, 0.5, 0.4147], ["Si", 0.0, 0.8333, 0.4147], ["Si", 0.0, 0.3333, 0.4147], ["C", 1.0, 0.5, 0.4017], ["C", 0.1667, 0.8333, 0.4017], ["C", 0.0, 0.0, 0.4017], ["C", 0.1667, 0.3333, 0.4017], ["C", 0.3333, 0.6667, 0.4017], ["C", 0.3333, 0.1667, 0.4017], ["C", 0.5, 0.5, 0.4017], ["C", 0.6667, 0.8333, 0.4017], ["C", 0.5, 1.0, 0.4017], ["C", 0.6667, 0.3333, 0.4017], ["C", 0.8333, 0.6667, 0.4017], ["C", 0.8333, 0.1667, 0.4017], ["Si", 1.0, 0.5, 0.3621], ["Si", 0.1667, 0.8333, 0.3621], ["Si", 0.0, 0.0, 0.3621], ["Si", 0.1667, 0.3333, 0.3621], ["Si", 0.3333, 0.6667, 0.3621], ["Si", 0.3333, 0.1667, 0.3621], ["Si", 0.5, 0.5, 0.3621], ["Si", 0.6667, 0.8333, 0.3621], ["Si", 0.5, 1.0, 0.3621], ["Si", 0.6667, 0.3333, 0.3621], ["Si", 0.8333, 0.6667, 0.3621], ["Si", 0.8333, 0.1667, 0.3621], ["C", 0.1667, 0.6667, 0.3489], ["C", 0.3333, 0.0, 0.3489], ["C", 0.1667, 0.1667, 0.3489], ["C", 0.3333, 0.5, 0.3489], ["C", 0.5, 0.8333, 0.3489], ["C", 0.5, 0.3333, 0.3489], ["C", 0.6667, 0.6667, 0.3489], ["C", 0.8333, 0.0, 0.3489], ["C", 0.6667, 0.1667, 0.3489], ["C", 0.8333, 0.5, 0.3489], ["C", 0.0, 0.8333, 0.3489], ["C", 0.0, 0.3333, 0.3489], ["H", 0.1667, 0.6667, 0.3266], ["H", 0.3333, 0.0, 0.3266], ["H", 0.1667, 0.1667, 0.3266], ["H", 0.3333, 0.5, 0.3266], ["H", 0.5, 0.8333, 0.3266], ["H", 0.5, 0.3333, 0.3266], ["H", 0.6667, 0.6667, 0.3266], ["H", 0.8333, 0.0, 0.3266], ["H", 0.6667, 0.1667, 0.3266], ["H", 0.8333, 0.5, 0.3266], ["H", 0.0, 0.8333, 0.3266], ["H", 0.0, 0.3333, 0.3266], ["Si", 0.004, 0.5098, 0.9997], ["Si", 0.1657, 0.8325, 0.0013], ["Si", 0.9976, 0.9977, 0.0016], ["Si", 0.1654, 0.3304, 0.0004], ["Si", 0.3356, 0.6682, 0.0011], ["Si", 0.3264, 0.1692, 0.9993], ["Si", 0.4984, 0.5046, 0.9989], ["Si", 0.6651, 0.8346, 0.9996], ["Si", 0.4964, 0.0014, 0.9997], ["Si", 0.6681, 0.3332, 0.9995], ["Si", 0.8312, 0.6694, 0.0004], ["Si", 0.829, 0.1724, 0.9989], ["C", 0.1694, 0.6692, 0.0142], ["C", 0.3303, 0.0031, 0.0125], ["C", 0.1629, 0.1655, 0.0145], ["C", 0.3312, 0.499, 0.0133], ["C", 0.5005, 0.8365, 0.0133], ["C", 0.4995, 0.3354, 0.011], ["C", 0.6643, 0.6681, 0.0134], ["C", 0.8312, 0.0042, 0.0123], ["C", 0.663, 0.1665, 0.0135], ["C", 0.8334, 0.502, 0.0126], ["C", 0.9995, 0.832, 0.0142], ["C", 0.9998, 0.3378, 0.0116], ["Si", 0.167, 0.6668, 0.0531], ["Si", 0.3328, 0.0009, 0.0524], ["Si", 0.1662, 0.1663, 0.0531], ["Si", 0.3331, 0.4997, 0.0526], ["Si", 0.5005, 0.8341, 0.0526], ["Si", 0.5, 0.3339, 0.0517], ["Si", 0.6659, 0.6667, 0.0525], ["Si", 0.8326, 0.001, 0.0522], ["Si", 0.666, 0.1663, 0.0526], ["Si", 0.8333, 0.5003, 0.0523], ["Si", 1.0, 0.8329, 0.0531], ["Si", 0.9999, 0.3342, 0.052], ["C", 0.1667, 0.5, 0.0656], ["C", 0.3333, 0.8333, 0.0656], ["C", 0.1667, 1.0, 0.0656], ["C", 0.3333, 0.3333, 0.0656], ["C", 0.5, 0.6667, 0.0656], ["C", 0.5, 0.1667, 0.0656], ["C", 0.6667, 0.5, 0.0656], ["C", 0.8333, 0.8333, 0.0656], ["C", 0.6667, 1.0, 0.0656], ["C", 0.8333, 0.3333, 0.0656], ["C", 0.0, 0.6667, 0.0656], ["C", 0.0, 0.1667, 0.0656], ["Si", 0.1667, 0.5, 0.1052], ["Si", 0.3333, 0.8333, 0.1052], ["Si", 0.1667, 1.0, 0.1052], ["Si", 0.3333, 0.3333, 0.1052], ["Si", 0.5, 0.6667, 0.1052], ["Si", 0.5, 0.1667, 0.1052], ["Si", 0.6667, 0.5, 0.1052], ["Si", 0.8333, 0.8333, 0.1052], ["Si", 0.6667, 1.0, 0.1052], ["Si", 0.8333, 0.3333, 0.1052], ["Si", 0.0, 0.6667, 0.1052], ["Si", 0.0, 0.1667, 0.1052], ["C", 0.1667, 0.6667, 0.1184], ["C", 0.3333, 0.0, 0.1184], ["C", 0.1667, 0.1667, 0.1184], ["C", 0.3333, 0.5, 0.1184], ["C", 0.5, 0.8333, 0.1184], ["C", 0.5, 0.3333, 0.1184], ["C", 0.6667, 0.6667, 0.1184], ["C", 0.8333, 0.0, 0.1184], ["C", 0.6667, 0.1667, 0.1184], ["C", 0.8333, 0.5, 0.1184], ["C", 0.0, 0.8333, 0.1184], ["C", 0.0, 0.3333, 0.1184], ["Si", 0.1667, 0.6667, 0.1578], ["Si", 0.3333, 0.0, 0.1578], ["Si", 0.1667, 0.1667, 0.1578], ["Si", 0.3333, 0.5, 0.1578], ["Si", 0.5, 0.8333, 0.1578], ["Si", 0.5, 0.3333, 0.1578], ["Si", 0.6667, 0.6667, 0.1578], ["Si", 0.8333, 0.0, 0.1578], ["Si", 0.6667, 0.1667, 0.1578], ["Si", 0.8333, 0.5, 0.1578], ["Si", 0.0, 0.8333, 0.1578], ["Si", 0.0, 0.3333, 0.1578], ["C", 1.0, 0.5, 0.1708], ["C", 0.1667, 0.8333, 0.1708], ["C", 0.0, 0.0, 0.1708], ["C", 0.1667, 0.3333, 0.1708], ["C", 0.3333, 0.6667, 0.1708], ["C", 0.3333, 0.1667, 0.1708], ["C", 0.5, 0.5, 0.1708], ["C", 0.6667, 0.8333, 0.1708], ["C", 0.5, 1.0, 0.1708], ["C", 0.6667, 0.3333, 0.1708], ["C", 0.8333, 0.6667, 0.1708], ["C", 0.8333, 0.1667, 0.1708], ["Si", 1.0, 0.5, 0.2104], ["Si", 0.1667, 0.8333, 0.2104], ["Si", 0.0, 0.0, 0.2104], ["Si", 0.1667, 0.3333, 0.2104], ["Si", 0.3333, 0.6667, 0.2104], ["Si", 0.3333, 0.1667, 0.2104], ["Si", 0.5, 0.5, 0.2104], ["Si", 0.6667, 0.8333, 0.2104], ["Si", 0.5, 1.0, 0.2104], ["Si", 0.6667, 0.3333, 0.2104], ["Si", 0.8333, 0.6667, 0.2104], ["Si", 0.8333, 0.1667, 0.2104], ["C", 0.1667, 0.6667, 0.2236], ["C", 0.3333, 0.0, 0.2236], ["C", 0.1667, 0.1667, 0.2236], ["C", 0.3333, 0.5, 0.2236], ["C", 0.5, 0.8333, 0.2236], ["C", 0.5, 0.3333, 0.2236], ["C", 0.6667, 0.6667, 0.2236], ["C", 0.8333, 0.0, 0.2236], ["C", 0.6667, 0.1667, 0.2236], ["C", 0.8333, 0.5, 0.2236], ["C", 0.0, 0.8333, 0.2236], ["C", 0.0, 0.3333, 0.2236], ["H", 0.1667, 0.6667, 0.2459], ["H", 0.3333, 0.0, 0.2459], ["H", 0.1667, 0.1667, 0.2459], ["H", 0.3333, 0.5, 0.2459], ["H", 0.5, 0.8333, 0.2459], ["H", 0.5, 0.3333, 0.2459], ["H", 0.6667, 0.6667, 0.2459], ["H", 0.8333, 0.0, 0.2459], ["H", 0.6667, 0.1667, 0.2459], ["H", 0.8333, 0.5, 0.2459], ["H", 0.0, 0.8333, 0.2459], ["H", 0.0, 0.3333, 0.2459], ["O", 0.8289, 0.6496, 0.6057], ["O", 0.8116, 0.0205, 0.8489], ["O", 0.4864, 0.5196, 0.965], ["O", 0.2034, 0.707, 0.8647], ["O", 0.8183, 0.1962, 0.9651], ["O", 0.383, 0.6754, 0.7698], ["B", 0.5366, 0.0543, 0.6331], ["O", 0.9016, 0.0204, 0.9223], ["O", 0.7976, 0.31, 0.924], ["O", 0.988, 0.9784, 0.968], ["B", 0.1111, 0.6733, 0.9521], ["O", 0.8387, 0.7809, 0.8609], ["Nb", 0.9063, 0.618, 0.7785], ["O", 0.0746, 0.8209, 0.7622], ["O", 0.0923, 0.9612, 0.7052], ["B", 0.4687, 0.641, 0.7542], ["B", 0.5381, 0.543, 0.6322], ["O", 0.499, 0.9969, 0.6066], ["B", 0.7684, 0.2781, 0.9514], ["Nb", 0.6918, 0.6631, 0.7279], ["Nb", 0.8373, 0.8411, 0.9424], ["O", 0.5083, 0.6708, 0.7275], ["O", 0.6479, 0.6868, 0.9191], ["O", 0.2095, 0.9065, 0.6671], ["O", 0.8026, 0.8332, 0.7424], ["O", 0.6256, 0.3137, 0.6053], ["O", 0.1774, 0.3551, 0.6068], ["O", 0.1126, 0.5576, 0.6487], ["O", 0.9978, 0.4525, 0.8952], ["B", 0.8096, 0.7846, 0.6699], ["O", 0.0543, 0.0757, 0.884], ["O", 0.1677, 0.8104, 0.9665], ["O", 0.3607, 0.18, 0.6059], ["O", 0.3468, 0.3728, 0.8495], ["O", 0.5218, 0.2326, 0.8011], ["O", 0.735, 0.8482, 0.6613], ["Nb", 0.455, 0.6385, 0.9372], ["B", 0.1947, 0.921, 0.6949], ["B", 0.4829, 0.0979, 0.8107], ["O", 0.1648, 0.1242, 0.6517], ["O", 0.2976, 0.1731, 0.9655], ["O", 0.6599, 0.5484, 0.6429], ["B", 0.4936, 0.221, 0.6178], ["O", 0.3469, 0.6755, 0.9671], ["Nb", 0.0812, 0.2033, 0.7918], ["O", 0.3638, 0.0052, 0.9095], ["O", 0.1431, 0.1158, 0.7655], ["O", 0.9419, 0.9752, 0.8061], ["B", 0.8658, 0.4194, 0.9051], ["B", 0.5267, 0.5524, 0.7964], ["O", 0.1218, 0.9133, 0.8466], ["B", 0.0632, 0.437, 0.7602], ["O", 0.7705, 0.6938, 0.6917], ["Nb", 0.994, 0.9774, 0.8509], ["O", 0.2711, 0.9087, 0.7163], ["O", 0.7646, 0.4379, 0.7958], ["B", 0.4346, 0.501, 0.8622], ["O", 0.4729, 0.8115, 0.9205], ["B", 0.8209, 0.8507, 0.7954], ["O", 0.6895, 0.3292, 0.9655], ["O", 0.3762, 0.1675, 0.7385], ["B", 0.0914, 0.1971, 0.6567], ["Nb", 0.2131, 0.8033, 0.8302], ["O", 0.5668, 0.4659, 0.8089], ["B", 0.2064, 0.2155, 0.9531], ["Nb", 0.1715, 0.9822, 0.7416], ["Nb", 0.7514, 0.6408, 0.8892], ["O", 0.7988, 0.4941, 0.8947], ["B", 0.9941, 0.5325, 0.6331], ["O", 0.8217, 0.7255, 0.7939], ["O", 0.3211, 0.647, 0.6063], ["O", 0.0252, 0.5301, 0.7623], ["O", 0.1683, 0.3064, 0.9666], ["O", 0.8058, 0.5826, 0.7458], ["O", 0.1608, 0.8521, 0.6074], ["O", 0.5909, 0.0659, 0.8178], ["O", 0.1159, 0.1778, 0.8327], ["O", 0.4814, 0.0006, 0.9659], ["O", 0.2942, 0.5159, 0.9171], ["B", 0.4605, 0.2939, 0.7292], ["O", 0.0515, 0.6831, 0.8112], ["O", 0.1689, 0.3414, 0.6617], ["O", 0.6809, 0.8505, 0.6065], ["O", 0.9106, 0.7739, 0.9145], ["O", 0.9327, 0.8151, 0.6543], ["O", 0.0972, 0.3398, 0.7582], ["O", 0.8271, 0.1476, 0.606], ["O", 0.6207, 0.0216, 0.6494], ["O", 0.2165, 0.3803, 0.8077], ["O", 0.4995, 0.5022, 0.6049], ["O", 0.1702, 0.6966, 0.9265], ["Nb", 0.1062, 0.9378, 0.6373], ["O", 0.1634, 0.1769, 0.9262], ["B", 0.0387, 0.0955, 0.9119], ["O", 0.3348, 0.7386, 0.814], ["Nb", 0.2478, 0.4995, 0.6355], ["O", 0.57, 0.5303, 0.8714], ["O", 0.4423, 0.5616, 0.6483], ["O", 0.5436, 0.4187, 0.7206], ["O", 0.0225, 0.5445, 0.9654], ["O", 0.5362, 0.5709, 0.7675], ["B", 0.6201, 0.3775, 0.8018], ["B", 0.3948, 0.6768, 0.7986], ["B", 0.2113, 0.3386, 0.8381], ["O", 0.1357, 0.3939, 0.8555], ["O", 0.4722, 0.622, 0.8116], ["O", 0.3901, 0.5979, 0.8685], ["O", 0.6655, 0.8255, 0.9652], ["O", 0.9955, 0.9883, 0.6076], ["O", 0.9926, 0.4927, 0.6058], ["B", 0.7867, 0.5738, 0.6303], ["O", 0.8782, 0.5382, 0.644], ["O", 0.8333, 0.6883, 0.9669], ["Nb", 0.7486, 0.0359, 0.8153], ["O", 0.6992, 0.866, 0.7936], ["Nb", 0.7729, 0.9996, 0.6352], ["Nb", 0.1957, 0.5417, 0.8817], ["Nb", 0.3581, 0.8882, 0.9343], ["O", 0.944, 0.1277, 0.6555], ["O", 0.8946, 0.1943, 0.7958], ["O", 0.4972, 0.1522, 0.6418], ["O", 0.3432, 0.9941, 0.8132]]}, "structure_after_r2scan": {"lattice_angstrom": [[9.228, 5.328, 0.0], [-9.228, 5.328, 0.0], [0.0, 0.0, 47.865]], "sites_fractional": [["Si", 0.9973, 0.4983, 0.5722], ["Si", 0.1655, 0.8357, 0.5727], ["Si", 0.998, 0.9973, 0.5738], ["Si", 0.1682, 0.3368, 0.5727], ["Si", 0.3318, 0.6651, 0.5724], ["Si", 0.3367, 0.1696, 0.5716], ["Si", 0.5001, 0.5017, 0.5713], ["Si", 0.669, 0.8354, 0.5725], ["Si", 0.4996, 0.9982, 0.5724], ["Si", 0.6606, 0.3308, 0.5711], ["Si", 0.8313, 0.6634, 0.572], ["Si", 0.8328, 0.1641, 0.5723], ["C", 0.1651, 0.6677, 0.5601], ["C", 0.3337, 0.0004, 0.5595], ["C", 0.1666, 0.1668, 0.561], ["C", 0.3332, 0.5004, 0.5587], ["C", 0.4995, 0.8323, 0.5599], ["C", 0.4984, 0.3352, 0.558], ["C", 0.6672, 0.6679, 0.5594], ["C", 0.835, 0.9999, 0.5591], ["C", 0.6659, 0.1657, 0.5595], ["C", 0.8302, 0.4967, 0.5593], ["C", 0.9979, 0.8318, 0.5596], ["C", 0.9995, 0.3328, 0.5597], ["Si", 0.1663, 0.667, 0.5202], ["Si", 0.3333, 0.9998, 0.52], ["Si", 0.1664, 0.1666, 0.5205], ["Si", 0.3331, 0.5, 0.5197], ["Si", 0.4999, 0.833, 0.5202], ["Si", 0.4995, 0.3337, 0.5193], ["Si", 0.6668, 0.6672, 0.5199], ["Si", 0.8339, 0.9998, 0.52], ["Si", 0.6665, 0.1663, 0.52], ["Si", 0.8326, 0.4991, 0.5199], ["Si", 0.9994, 0.8331, 0.5202], ["Si", 0.9999, 0.333, 0.5201], ["C", 0.1667, 0.5, 0.5069], ["C", 0.3333, 0.8333, 0.5069], ["C", 0.1667, 1.0, 0.5069], ["C", 0.3333, 0.3333, 0.5069], ["C", 0.5, 0.6667, 0.5069], ["C", 0.5, 0.1667, 0.5069], ["C", 0.6667, 0.5, 0.5069], ["C", 0.8333, 0.8333, 0.5069], ["C", 0.6667, 1.0, 0.5069], ["C", 0.8333, 0.3333, 0.5069], ["C", 0.0, 0.6667, 0.5069], ["C", 0.0, 0.1667, 0.5069], ["Si", 0.1667, 0.5, 0.4673], ["Si", 0.3333, 0.8333, 0.4673], ["Si", 0.1667, 1.0, 0.4673], ["Si", 0.3333, 0.3333, 0.4673], ["Si", 0.5, 0.6667, 0.4673], ["Si", 0.5, 0.1667, 0.4673], ["Si", 0.6667, 0.5, 0.4673], ["Si", 0.8333, 0.8333, 0.4673], ["Si", 0.6667, 1.0, 0.4673], ["Si", 0.8333, 0.3333, 0.4673], ["Si", 0.0, 0.6667, 0.4673], ["Si", 0.0, 0.1667, 0.4673], ["C", 0.1667, 0.6667, 0.4541], ["C", 0.3333, 0.0, 0.4541], ["C", 0.1667, 0.1667, 0.4541], ["C", 0.3333, 0.5, 0.4541], ["C", 0.5, 0.8333, 0.4541], ["C", 0.5, 0.3333, 0.4541], ["C", 0.6667, 0.6667, 0.4541], ["C", 0.8333, 0.0, 0.4541], ["C", 0.6667, 0.1667, 0.4541], ["C", 0.8333, 0.5, 0.4541], ["C", 0.0, 0.8333, 0.4541], ["C", 0.0, 0.3333, 0.4541], ["Si", 0.1667, 0.6667, 0.4147], ["Si", 0.3333, 0.0, 0.4147], ["Si", 0.1667, 0.1667, 0.4147], ["Si", 0.3333, 0.5, 0.4147], ["Si", 0.5, 0.8333, 0.4147], ["Si", 0.5, 0.3333, 0.4147], ["Si", 0.6667, 0.6667, 0.4147], ["Si", 0.8333, 0.0, 0.4147], ["Si", 0.6667, 0.1667, 0.4147], ["Si", 0.8333, 0.5, 0.4147], ["Si", 0.0, 0.8333, 0.4147], ["Si", 0.0, 0.3333, 0.4147], ["C", 1.0, 0.5, 0.4017], ["C", 0.1667, 0.8333, 0.4017], ["C", 0.0, 0.0, 0.4017], ["C", 0.1667, 0.3333, 0.4017], ["C", 0.3333, 0.6667, 0.4017], ["C", 0.3333, 0.1667, 0.4017], ["C", 0.5, 0.5, 0.4017], ["C", 0.6667, 0.8333, 0.4017], ["C", 0.5, 1.0, 0.4017], ["C", 0.6667, 0.3333, 0.4017], ["C", 0.8333, 0.6667, 0.4017], ["C", 0.8333, 0.1667, 0.4017], ["Si", 1.0, 0.5, 0.3621], ["Si", 0.1667, 0.8333, 0.3621], ["Si", 0.0, 0.0, 0.3621], ["Si", 0.1667, 0.3333, 0.3621], ["Si", 0.3333, 0.6667, 0.3621], ["Si", 0.3333, 0.1667, 0.3621], ["Si", 0.5, 0.5, 0.3621], ["Si", 0.6667, 0.8333, 0.3621], ["Si", 0.5, 1.0, 0.3621], ["Si", 0.6667, 0.3333, 0.3621], ["Si", 0.8333, 0.6667, 0.3621], ["Si", 0.8333, 0.1667, 0.3621], ["C", 0.1667, 0.6667, 0.3489], ["C", 0.3333, 0.0, 0.3489], ["C", 0.1667, 0.1667, 0.3489], ["C", 0.3333, 0.5, 0.3489], ["C", 0.5, 0.8333, 0.3489], ["C", 0.5, 0.3333, 0.3489], ["C", 0.6667, 0.6667, 0.3489], ["C", 0.8333, 0.0, 0.3489], ["C", 0.6667, 0.1667, 0.3489], ["C", 0.8333, 0.5, 0.3489], ["C", 0.0, 0.8333, 0.3489], ["C", 0.0, 0.3333, 0.3489], ["H", 0.1667, 0.6667, 0.3266], ["H", 0.3333, 0.0, 0.3266], ["H", 0.1667, 0.1667, 0.3266], ["H", 0.3333, 0.5, 0.3266], ["H", 0.5, 0.8333, 0.3266], ["H", 0.5, 0.3333, 0.3266], ["H", 0.6667, 0.6667, 0.3266], ["H", 0.8333, 0.0, 0.3266], ["H", 0.6667, 0.1667, 0.3266], ["H", 0.8333, 0.5, 0.3266], ["H", 0.0, 0.8333, 0.3266], ["H", 0.0, 0.3333, 0.3266], ["Si", 0.0048, 0.5078, 1.0], ["Si", 0.1669, 0.831, 0.0014], ["Si", 0.9986, 0.9967, 0.0016], ["Si", 0.1667, 0.3298, 0.0005], ["Si", 0.3378, 0.6668, 0.0008], ["Si", 0.3279, 0.168, 0.9995], ["Si", 0.5003, 0.5026, 0.9995], ["Si", 0.667, 0.8332, 0.9997], ["Si", 0.4975, 0.9998, 0.9998], ["Si", 0.6707, 0.3316, 0.9993], ["Si", 0.8327, 0.668, 0.0009], ["Si", 0.8305, 0.1694, 0.9996], ["C", 0.1711, 0.6678, 0.014], ["C", 0.3313, 0.0019, 0.0124], ["C", 0.1638, 0.1645, 0.0144], ["C", 0.3326, 0.498, 0.0133], ["C", 0.5021, 0.8352, 0.0131], ["C", 0.5017, 0.3337, 0.0109], ["C", 0.6659, 0.6671, 0.0136], ["C", 0.8324, 0.0022, 0.0125], ["C", 0.6641, 0.1649, 0.0135], ["C", 0.8343, 0.5008, 0.0127], ["C", 0.0012, 0.8315, 0.0141], ["C", 0.0009, 0.3363, 0.0117], ["Si", 0.1675, 0.6665, 0.053], ["Si", 0.3328, 0.0006, 0.0523], ["Si", 0.1661, 0.166, 0.0531], ["Si", 0.3332, 0.4996, 0.0526], ["Si", 0.5008, 0.8339, 0.0525], ["Si", 0.5005, 0.3334, 0.0517], ["Si", 0.6661, 0.6666, 0.0526], ["Si", 0.8326, 0.0005, 0.0523], ["Si", 0.6659, 0.1659, 0.0526], ["Si", 0.8333, 0.5, 0.0523], ["Si", 0.0004, 0.8329, 0.053], ["Si", 0.0002, 0.334, 0.0521], ["C", 0.1667, 0.5, 0.0656], ["C", 0.3333, 0.8333, 0.0656], ["C", 0.1667, 1.0, 0.0656], ["C", 0.3333, 0.3333, 0.0656], ["C", 0.5, 0.6667, 0.0656], ["C", 0.5, 0.1667, 0.0656], ["C", 0.6667, 0.5, 0.0656], ["C", 0.8333, 0.8333, 0.0656], ["C", 0.6667, 1.0, 0.0656], ["C", 0.8333, 0.3333, 0.0656], ["C", 0.0, 0.6667, 0.0656], ["C", 0.0, 0.1667, 0.0656], ["Si", 0.1667, 0.5, 0.1052], ["Si", 0.3333, 0.8333, 0.1052], ["Si", 0.1667, 1.0, 0.1052], ["Si", 0.3333, 0.3333, 0.1052], ["Si", 0.5, 0.6667, 0.1052], ["Si", 0.5, 0.1667, 0.1052], ["Si", 0.6667, 0.5, 0.1052], ["Si", 0.8333, 0.8333, 0.1052], ["Si", 0.6667, 1.0, 0.1052], ["Si", 0.8333, 0.3333, 0.1052], ["Si", 0.0, 0.6667, 0.1052], ["Si", 0.0, 0.1667, 0.1052], ["C", 0.1667, 0.6667, 0.1184], ["C", 0.3333, 0.0, 0.1184], ["C", 0.1667, 0.1667, 0.1184], ["C", 0.3333, 0.5, 0.1184], ["C", 0.5, 0.8333, 0.1184], ["C", 0.5, 0.3333, 0.1184], ["C", 0.6667, 0.6667, 0.1184], ["C", 0.8333, 0.0, 0.1184], ["C", 0.6667, 0.1667, 0.1184], ["C", 0.8333, 0.5, 0.1184], ["C", 0.0, 0.8333, 0.1184], ["C", 0.0, 0.3333, 0.1184], ["Si", 0.1667, 0.6667, 0.1578], ["Si", 0.3333, 0.0, 0.1578], ["Si", 0.1667, 0.1667, 0.1578], ["Si", 0.3333, 0.5, 0.1578], ["Si", 0.5, 0.8333, 0.1578], ["Si", 0.5, 0.3333, 0.1578], ["Si", 0.6667, 0.6667, 0.1578], ["Si", 0.8333, 0.0, 0.1578], ["Si", 0.6667, 0.1667, 0.1578], ["Si", 0.8333, 0.5, 0.1578], ["Si", 0.0, 0.8333, 0.1578], ["Si", 0.0, 0.3333, 0.1578], ["C", 1.0, 0.5, 0.1708], ["C", 0.1667, 0.8333, 0.1708], ["C", 0.0, 0.0, 0.1708], ["C", 0.1667, 0.3333, 0.1708], ["C", 0.3333, 0.6667, 0.1708], ["C", 0.3333, 0.1667, 0.1708], ["C", 0.5, 0.5, 0.1708], ["C", 0.6667, 0.8333, 0.1708], ["C", 0.5, 1.0, 0.1708], ["C", 0.6667, 0.3333, 0.1708], ["C", 0.8333, 0.6667, 0.1708], ["C", 0.8333, 0.1667, 0.1708], ["Si", 1.0, 0.5, 0.2104], ["Si", 0.1667, 0.8333, 0.2104], ["Si", 0.0, 0.0, 0.2104], ["Si", 0.1667, 0.3333, 0.2104], ["Si", 0.3333, 0.6667, 0.2104], ["Si", 0.3333, 0.1667, 0.2104], ["Si", 0.5, 0.5, 0.2104], ["Si", 0.6667, 0.8333, 0.2104], ["Si", 0.5, 1.0, 0.2104], ["Si", 0.6667, 0.3333, 0.2104], ["Si", 0.8333, 0.6667, 0.2104], ["Si", 0.8333, 0.1667, 0.2104], ["C", 0.1667, 0.6667, 0.2236], ["C", 0.3333, 0.0, 0.2236], ["C", 0.1667, 0.1667, 0.2236], ["C", 0.3333, 0.5, 0.2236], ["C", 0.5, 0.8333, 0.2236], ["C", 0.5, 0.3333, 0.2236], ["C", 0.6667, 0.6667, 0.2236], ["C", 0.8333, 0.0, 0.2236], ["C", 0.6667, 0.1667, 0.2236], ["C", 0.8333, 0.5, 0.2236], ["C", 0.0, 0.8333, 0.2236], ["C", 0.0, 0.3333, 0.2236], ["H", 0.1667, 0.6667, 0.2459], ["H", 0.3333, 0.0, 0.2459], ["H", 0.1667, 0.1667, 0.2459], ["H", 0.3333, 0.5, 0.2459], ["H", 0.5, 0.8333, 0.2459], ["H", 0.5, 0.3333, 0.2459], ["H", 0.6667, 0.6667, 0.2459], ["H", 0.8333, 0.0, 0.2459], ["H", 0.6667, 0.1667, 0.2459], ["H", 0.8333, 0.5, 0.2459], ["H", 0.0, 0.8333, 0.2459], ["H", 0.0, 0.3333, 0.2459], ["O", 0.8293, 0.6501, 0.6058], ["O", 0.858, 0.9996, 0.8516], ["O", 0.4936, 0.518, 0.9655], ["O", 0.2263, 0.6752, 0.8641], ["O", 0.8201, 0.187, 0.9656], ["O", 0.409, 0.623, 0.7726], ["B", 0.5393, 0.0521, 0.6331], ["O", 0.9171, 0.0075, 0.9193], ["O", 0.81, 0.3016, 0.9245], ["O", 0.9876, 0.9776, 0.9679], ["B", 0.1125, 0.6697, 0.9525], ["O", 0.8721, 0.757, 0.8606], ["Nb", 0.9514, 0.5957, 0.7762], ["O", 0.125, 0.8006, 0.7609], ["O", 0.1331, 0.964, 0.7084], ["B", 0.4928, 0.5869, 0.7568], ["B", 0.5383, 0.5438, 0.6322], ["O", 0.4997, 0.9961, 0.6066], ["B", 0.7748, 0.2715, 0.9518], ["Nb", 0.7211, 0.636, 0.7277], ["Nb", 0.8419, 0.8357, 0.9426], ["O", 0.524, 0.6126, 0.7297], ["O", 0.6591, 0.681, 0.9187], ["O", 0.2328, 0.9227, 0.6657], ["O", 0.8113, 0.7994, 0.7449], ["O", 0.6278, 0.3156, 0.6052], ["O", 0.1782, 0.3557, 0.607], ["O", 0.1149, 0.5635, 0.6486], ["O", 0.0164, 0.4287, 0.8955], ["B", 0.8267, 0.7854, 0.6696], ["O", 0.0919, 0.0385, 0.8863], ["O", 0.169, 0.8076, 0.9665], ["O", 0.3626, 0.1768, 0.6063], ["O", 0.376, 0.3468, 0.8509], ["O", 0.5773, 0.2036, 0.8032], ["O", 0.7522, 0.8483, 0.6606], ["Nb", 0.4711, 0.6389, 0.9377], ["B", 0.2315, 0.9315, 0.6939], ["B", 0.527, 0.067, 0.8129], ["O", 0.1646, 0.1277, 0.652], ["O", 0.2998, 0.1733, 0.9657], ["O", 0.6604, 0.5489, 0.643], ["B", 0.4976, 0.2211, 0.6178], ["O", 0.353, 0.6732, 0.9666], ["Nb", 0.1117, 0.1726, 0.7935], ["O", 0.3654, 0.9967, 0.9106], ["O", 0.1826, 0.092, 0.7673], ["O", 0.9773, 0.9452, 0.8078], ["B", 0.8873, 0.4062, 0.9053], ["B", 0.5653, 0.5131, 0.7991], ["O", 0.162, 0.8837, 0.8461], ["B", 0.0991, 0.4066, 0.7594], ["O", 0.7879, 0.693, 0.6912], ["Nb", 0.0372, 0.9491, 0.8524], ["O", 0.3197, 0.9172, 0.7125], ["O", 0.808, 0.4151, 0.7927], ["B", 0.4603, 0.479, 0.8628], ["O", 0.4822, 0.8077, 0.9207], ["B", 0.8574, 0.8183, 0.7976], ["O", 0.6971, 0.3259, 0.9654], ["O", 0.4343, 0.1504, 0.7452], ["B", 0.0913, 0.201, 0.6566], ["Nb", 0.2535, 0.7733, 0.8295], ["O", 0.614, 0.4337, 0.8118], ["B", 0.2119, 0.2188, 0.9532], ["Nb", 0.2255, 0.97, 0.7428], ["Nb", 0.7754, 0.6291, 0.8903], ["O", 0.8304, 0.4884, 0.8943], ["B", 0.9946, 0.5325, 0.6331], ["O", 0.8675, 0.6992, 0.7936], ["O", 0.3227, 0.6487, 0.6062], ["O", 0.0656, 0.5036, 0.7596], ["O", 0.1719, 0.3079, 0.9666], ["O", 0.8579, 0.5754, 0.7433], ["O", 0.1626, 0.8521, 0.607], ["O", 0.6261, 0.0304, 0.8233], ["O", 0.1519, 0.1474, 0.8339], ["O", 0.483, 0.9966, 0.9659], ["O", 0.312, 0.5065, 0.9177], ["B", 0.5153, 0.2708, 0.7332], ["O", 0.0982, 0.6555, 0.8087], ["O", 0.168, 0.3454, 0.6618], ["O", 0.6813, 0.8484, 0.6065], ["O", 0.9213, 0.761, 0.9164], ["O", 0.9516, 0.8166, 0.6547], ["O", 0.1267, 0.3048, 0.7591], ["O", 0.8262, 0.1455, 0.6061], ["O", 0.619, 0.0134, 0.6495], ["O", 0.2405, 0.3515, 0.8096], ["O", 0.4989, 0.5, 0.6051], ["O", 0.1726, 0.6908, 0.927], ["Nb", 0.1196, 0.9461, 0.6369], ["O", 0.1723, 0.182, 0.926], ["B", 0.0587, 0.0805, 0.9115], ["O", 0.381, 0.7091, 0.816], ["Nb", 0.2482, 0.5017, 0.6353], ["O", 0.5977, 0.5166, 0.8718], ["O", 0.4432, 0.5639, 0.6483], ["O", 0.5945, 0.3898, 0.7218], ["O", 0.0227, 0.5411, 0.9657], ["O", 0.5674, 0.5244, 0.7701], ["B", 0.6686, 0.3492, 0.8025], ["B", 0.4305, 0.6353, 0.8013], ["B", 0.2392, 0.3081, 0.8399], ["O", 0.1569, 0.3543, 0.8575], ["O", 0.5083, 0.5806, 0.8142], ["O", 0.4078, 0.5701, 0.8681], ["O", 0.6709, 0.8231, 0.965], ["O", 0.9978, 0.9891, 0.6081], ["O", 0.993, 0.4902, 0.606], ["B", 0.7861, 0.5721, 0.6301], ["O", 0.8761, 0.5346, 0.6437], ["O", 0.8357, 0.6862, 0.9672], ["Nb", 0.7836, 0.0009, 0.8186], ["O", 0.7318, 0.8264, 0.7982], ["Nb", 0.775, 0.9978, 0.635], ["Nb", 0.2138, 0.5093, 0.8821], ["Nb", 0.3615, 0.8786, 0.9349], ["O", 0.9437, 0.1309, 0.6553], ["O", 0.9235, 0.1581, 0.7976], ["O", 0.5055, 0.1541, 0.6417], ["O", 0.3851, 0.9645, 0.8123]]}, "definitions": "The barrier for holes is the channel's valence edge less the insulator's, and that for electrons is the insulator's conduction edge less the channel's. By our own rule, the glass's valence edge passes over one filled level for every 20 anions, which in oxides usually puts it 0.2 to 0.7 eV under the highest, and with nitrogen can put it further. Its conduction edge passes over up to as many empty levels that are spread over fewer than ten atoms.", "run_times": ["r²SCAN and HSE06 on the channel's crystal (8 atoms): 8 s on 16 vCPUs (Intel Xeon).", "melt, quench and vibrations of the glass with PET-MAD, 6 runs (116 atoms): 2,376 to 4,167 s each on 4 vCPUs (AMD EPYC).", "r²SCAN relaxation of the glass in the DFT code, 6 runs (116 atoms): 283 to 1,138 s each on 16 vCPUs (AMD EPYC, Intel Xeon).", "levels of the glass in the DFT code, once with HSE06 and twice with dielectric-dependent PBE0, 6 runs (116 atoms): 295 to 1,042 s each on 16 vCPUs (AMD EPYC, Intel Xeon).", "melt and quench of the insulator on the channel with PET-MAD, 10 runs (290 atoms): 1,034 to 2,126 s each on 16 vCPUs (AMD EPYC, Intel Xeon).", "r²SCAN relaxation of the stack in the DFT code, 10 runs (386 atoms): 298 to 836 s each on 16 vCPUs (AMD EPYC, Intel Xeon)."]}